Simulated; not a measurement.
{"formula": "AgCrO2", "space_group": "R-3m", "property": "band gap", "method": {"name": "HSE06, without phonons or spin–orbit coupling", "program": "dft", "known_error": "In our tests on 44 magnetic insulators of 3d metals, HSE06 missed the measured gap, mostly an edge of absorption, by 0.7 eV on average, and was usually too wide."}, "notes": ["Those differ slightly, which adds to the error of any difference between the runs, and can by itself fail a check.", "Whether the gap is direct is judged in the zone of the magnetic cell, which is twice as large as the crystal's primitive cell and folds its bands.", "Excitations within a partly filled d shell can absorb light far below this gap.", "The remaining notes are on the crystal's structure and ground state.", "r²SCAN+U can choose the wrong magnetic order, or give one to a crystal that really has none."], "structure": {"cell": {"a": 2.996, "c": 18.547}, "sites": [["Ag", "3a", 0, 0, 0], ["Cr", "3b", 0, 0, 0.5], ["O", "6c", 0, 0, 0.1131]], "relaxed_in": "r²SCAN+U (U = 1 eV on Cr)", "starting_structure": "a calculated one from the Materials Project"}, "values": {"band_gap_eV": 3.13, "gap_type": "indirect", "least_direct_gap_eV": 3.76, "sizes_of_the_largest_moments_within_atomic_spheres_μB": {"Cr": 2.49}}, "measured": ["Measured: band gap 1.68 eV.", "Measured: smallest direct gap 2.9 eV (powder, diffuse reflectance)."], "ground_state": {"method": "r²SCAN+U", "program": "dft", "energy_above_hull_meV_per_atom": 0, "band_gap_eV": 2.03, "magnetic_order": "antiferromagnetic"}, "notes_on_the_results": {"notes": ["The remaining notes are on the crystal's structure and ground state.", "The crystal's relaxation began in space group R3m with 4 atoms in the primitive cell, and ended within 0.03 Å of the higher symmetry of space group R-3m."]}, "run_times": {"this_property": ["HSE06 single point with band energies, 2 runs (8 atoms, 98 k-points, spin-polarised): 29 s (bands at 11 k-points) and 36 s (bands at 1 k-point) on 16 vCPUs (Intel Xeon).", "PBEsol+U single point (8 atoms, 25 k-points, spin-polarised): 4 s on 4 vCPUs (Intel Xeon).", "PBEsol+U single point (8 atoms, 25 k-points, spin-polarised): 5 s on 16 vCPUs (Intel Xeon).", "HSE06 single point with band energies, 2 runs (8 atoms, 98 k-points, bands at 11 k-points, spin-polarised): 2.4 to 3.0 min each on 16 vCPUs (Intel Xeon).", "PBEsol+U search for the lowest filling of the orbitals (8 atoms, 25 k-points, spin-polarised, light settings): 4 s on 4 vCPUs (Intel Xeon).", "Together these used 1.8 vCPU-hours."]}}